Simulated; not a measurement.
{"formula": "NaRuO3", "space_group": "R-3", "property": "orbital make-up of the electronic states", "method": {"name": "r²SCAN, with Löwdin's projections of the states", "program": "our DFT code", "known_error": "In our tests on 61 crystals, our DFT code and VASP agreed within 0.05 eV on a centre and 1 point on a share nine times in ten, but another choice of orbitals often changes a share by 10 to 60% of itself, and typically moves a centre by 0.1 eV, or by 0.3 for an early metal's d and 0.7 for a metal's p."}, "notes": ["Our DFT code projects the states on free atoms' orbitals, made orthogonal by Löwdin's method, and our own script averages over energy, so counts and shares are approximate.", "A shell's centre is the mean energy of the middle 80% of its filled states, over all its element's atoms, and its marks are the means around their 10% and 90% points. Its count includes its share of the bonds, so a formally empty shell has one too.", "What a shell has below the lowest energy that is counted, as in the 2s bands of N, O and F, is left out, so its count can be short.", "Energies are from the valence-band top, and states are counted down to −12 eV. A shell may have gaps between its marks, so its centre is a mean and needn't be a level. Weight in a distant band can pull a mark far out, and the centre too.", "The shares of the highest filled and the lowest empty state are means over any states that are degenerate with them. Those within 0.3 eV can differ, since a flatter band nearby can outweigh that state.", "The rest of the states lies in shells that aren't named, such as most elements' outer s, or in no orbital, as between the atoms. Most metals' empty p shells aren't projected on, so their neighbours' counts and shares take in part of that weight.", "The remaining notes are on the crystal's structure and ground state.", "r²SCAN can choose the wrong magnetic order, or give one to a crystal that really has none."], "caution": "The crystal's structure or ground state is in some doubt; see the notes after the results.", "structure": {"cell": {"a": 5.243, "c": 15.451}, "sites": [["Na", "6c", 0, 0, 0.1393], ["Ru", "6c", 0, 0, 0.3376], ["O", "18f", 0.0077, 0.3874, 0.9313]], "relaxed_in": "r²SCAN", "starting_structure": "a calculated one from the Open Quantum Materials Database"}, "values": {"filled_shells": {"Ru 4d": {"electrons_per_atom": 5.6, "centre_eV": -4.3, "lower_mark_eV": -6.6, "upper_mark_eV": -0.6}, "O 2p": {"electrons_per_atom": 4.9, "centre_eV": -3.48, "lower_mark_eV": -6.3, "upper_mark_eV": -1.2}}, "shares_within_0.3_eV_of_the_valence_band_top_percent": {"O 2p": 57, "Ru 4d": 41, "the rest": 2}, "shares_within_0.3_eV_of_the_conduction_band_bottom_percent": {"Ru 4d": 65, "O 2p": 32, "the rest": 4}, "shares_of_the_highest_filled_state_percent": {"O 2p": 60, "Ru 4d": 38, "the rest": 2}, "shares_of_the_lowest_empty_state_percent": {"Ru 4d": 65, "O 2p": 28, "the rest": 7}}, "ground_state": {"method": "r²SCAN", "program": "our DFT code", "energy_above_hull_meV_per_atom": 0, "magnetic_order": "antiferromagnetic"}, "notes_on_the_results": {"notes": ["The remaining notes are on the crystal's structure and ground state.", "Without a U, the gap in r²SCAN of a compound with moments on an open d shell can be several times too narrow.", "The ground state leaves out spin–orbit coupling, which is strong on Ru, and can change or remove the moments, and with them the order and any gap."]}, "run_times": {"this_property": ["Our DFT code, r²SCAN single point with density of states (20 atoms, 6×6×6 k-mesh, 13×13×13 k-mesh for the density of states, spin-polarised): 94 s on 16 vCPUs (Intel Xeon)."]}}